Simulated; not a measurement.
{"material": "amorphous Ta₆₁La₂₅Si₁₄ oxide", "family": "optical oxide films and glasses", "design": {"base": "Ta", "second": "Si", "second_percent": 14, "third": "La", "third_percent": 25, "fourth": null, "fourth_percent": 0}, "nominal_atomic_percent": {"La": 7.86, "O": 68.55, "Si": 4.4, "Ta": 19.18}, "method": "One cell of this glass, which learned potentials quenched from the melt and DFT then relaxed. One cell's values scatter about the glass's. Springs kept the hot anions from pairing. So fast a quench leaves more disorder than a real glass has, and the composition may really crystallise or unmix. VASP then calculated the cells in r²SCAN+rVV10 at one k-point, without spin. A cell counts as relaxed if no force is over 0.15 eV/Å. A learned potential proposes how the ions follow a strain or a field, and directions in which it slides are pinned. That can leave one cell's modulus a fifth too high. The moduli are Voigt's averages, an upper bound. Neighbours are counted within 1.32 times the cation's usual distance to its three nearest anions, and their means are over the cations. The mean bond length averages each kind of bond's median. The formation energy is from the elements' crystals and molecules, whose runs had their own cutoff and k-meshes, with no correction. The electrons' responses are plain r²SCAN's. The spectrum is of independent electrons on a finer mesh, with the empty bands raised by HSE06's shift. Tauc's line is fitted where α is 30,000 to 200,000 per cm, and no gap is given where it ends well below the cells' lowest transitions. The index is at 633 nm, from ε∞ in a finite field, with that spectrum's dispersion.", "check_against_measurements": {"summary": "Against measurements on dense films and bulk glasses of oxides and oxynitrides, this method's mean error, and its root-mean-square error in a change, were: density 1% low and 5% (45 cases); Young's modulus 18% low and 21% (29 cases); index 1% high and 3% (34 cases); dielectric constant κ 3% low and 37% (76 cases); Tauc gap 13% low and 23% (31 cases, and 1 with no value). Over amorphous materials of all sorts, they were 1% high and 2% for 50 bond lengths, and 1% high and 13% for 53 coordination numbers. No formation energy or thermal conductivity was compared.", "properties": {"density": {"bar": "met", "least_change_taken_as_resolved": "12%"}, "Young's modulus": {"bar": "missed, with an error in a change of 21% (23% among films), against a bar of 11% and 64% for predicting no change", "least_change_taken_as_resolved": "26%"}, "refractive index": {"bar": "missed, with an error in a change of 4.1% among films, against a bar of 3.5% and 19% for predicting no change", "least_change_taken_as_resolved": "7%"}, "dielectric constant κ": {"bar": "missed, with an error in a change of 37% (45% among films), against a bar of 15% and 90% for predicting no change", "least_change_taken_as_resolved": "57%"}, "Tauc gap": {"bar": "missed, with an error in a change of 23%, against a bar of 9% and 39% for predicting no change", "least_change_taken_as_resolved": "26%"}, "mean bond length": {"bar": "missed, with an error in a change of 2.7% among films, against a bar of 2% and 22% for predicting no change", "least_change_taken_as_resolved": "4%"}, "mean coordination number": {"bar": "missed, with an error in a change of 13% (15% among films), against a bar of 10% and 69% for predicting no change", "least_change_taken_as_resolved": "17%"}}}, "atoms_in_the_cell": {"La": 8, "O": 67, "Si": 5, "Ta": 18}, "density_g_per_cm3": 6.491, "youngs_modulus_gpa": 77.613, "mean_coordination": 5.774, "mean_bond_length_angstrom": 2.098, "formation_energy_ev_per_atom": -3.23, "bulk_modulus_gpa": 52.784, "shear_modulus_gpa": 30.923, "failures": [], "structure_from_the_learned_potential": {"cubic_cell_side_angstrom": 11.382, "positions_angstrom": {"La": [[1.531, 9.709, 5.539], [9.394, 4.089, 4.248], [2.719, 1.837, 6.44], [9.303, 11.321, 3.258], [6.059, 9.406, 3.66], [8.626, 9.608, 6.976], [7.43, 5.615, 7.298], [8.104, 6.176, 0.932]], "O": [[2.475, 5.961, 9.167], [0.761, 0.566, 5.79], [2.624, 0.092, 0.522], [9.021, 6.487, 5.22], [10.308, 2.103, 3.157], [0.0, 9.562, 11.265], [9.279, 0.213, 5.518], [7.108, 11.074, 2.26], [2.881, 9.015, 3.546], [5.212, 0.238, 0.102], [2.871, 3.249, 8.231], [9.472, 9.504, 9.494], [0.362, 1.36, 1.017], [0.696, 7.447, 4.327], [5.792, 2.338, 2.332], [7.488, 3.152, 5.936], [2.868, 6.116, 4.186], [5.377, 10.034, 8.575], [6.145, 7.76, 1.889], [9.113, 7.236, 8.063], [1.99, 2.531, 10.806], [7.416, 4.507, 3.026], [2.908, 1.256, 4.111], [7.092, 8.647, 10.149], [4.413, 11.164, 2.474], [0.962, 7.437, 1.515], [0.282, 2.098, 8.074], [7.278, 0.151, 7.273], [8.949, 2.052, 8.086], [10.551, 8.967, 5.72], [0.358, 4.501, 9.533], [10.345, 2.865, 5.927], [6.25, 9.402, 6.001], [0.313, 7.868, 9.312], [7.914, 11.019, 10.924], [1.343, 9.569, 7.994], [10.485, 11.01, 7.921], [0.448, 6.203, 7.33], [7.268, 5.403, 10.075], [9.475, 4.702, 8.36], [3.507, 10.85, 6.445], [6.795, 2.353, 10.903], [4.207, 4.246, 10.375], [5.539, 5.599, 5.724], [9.927, 6.56, 10.794], [2.434, 7.565, 6.488], [0.142, 4.948, 4.653], [8.876, 8.801, 0.665], [4.738, 4.653, 3.008], [8.607, 1.578, 1.38], [10.859, 9.56, 2.754], [4.228, 9.271, 0.696], [5.641, 0.24, 4.817], [8.409, 9.068, 4.121], [6.181, 4.568, 0.857], [0.879, 0.227, 9.992], [3.622, 6.957, 1.728], [10.035, 2.575, 10.688], [9.785, 7.121, 2.475], [3.436, 8.418, 9.168], [2.6, 4.465, 5.949], [5.192, 1.449, 7.231], [4.657, 2.904, 4.957], [9.876, 4.33, 1.59], [5.84, 7.139, 8.037], [6.447, 3.532, 8.459], [5.074, 7.125, 10.903]], "Si": [[6.066, 3.986, 2.364], [4.815, 7.744, 0.977], [8.362, 9.472, 10.655], [4.046, 10.862, 0.921], [1.476, 1.061, 11.27]], "Ta": [[9.869, 7.842, 4.315], [4.661, 1.312, 3.689], [7.084, 2.096, 7.347], [4.238, 4.752, 4.843], [6.083, 4.022, 10.352], [2.001, 7.59, 8.325], [5.357, 8.253, 9.342], [10.417, 6.343, 9.023], [10.393, 3.112, 8.973], [10.55, 1.175, 6.563], [0.032, 10.055, 9.298], [6.961, 0.773, 0.66], [10.769, 8.475, 1.261], [2.396, 4.087, 9.693], [5.353, 10.861, 6.88], [2.244, 7.442, 2.93], [1.297, 5.889, 5.635], [10.218, 2.556, 1.308]]}}, "structure_relaxed_by_dft": {"cubic_cell_side_angstrom": 11.26, "positions_angstrom": {"La": [[1.615, 9.523, 5.393], [9.215, 3.923, 4.337], [2.801, 1.862, 6.552], [9.427, 11.07, 2.79], [6.056, 9.357, 3.593], [8.597, 9.539, 6.747], [7.347, 5.629, 7.18], [7.915, 6.157, 0.828]], "O": [[2.44, 5.894, 9.094], [0.983, 0.599, 5.563], [2.425, 0.04, 0.698], [8.996, 6.368, 5.087], [10.022, 2.167, 3.02], [0.234, 9.371, 11.087], [9.438, 0.13, 5.143], [7.056, 11.013, 2.14], [2.861, 8.711, 3.484], [4.979, 0.124, 0.104], [2.795, 3.074, 8.484], [9.424, 9.569, 9.409], [0.018, 1.037, 1.069], [0.652, 7.062, 4.239], [5.732, 2.232, 2.171], [7.401, 3.356, 6.001], [2.772, 5.783, 4.116], [5.637, 9.969, 8.526], [6.074, 7.645, 1.923], [9.056, 7.294, 7.985], [1.738, 2.554, 11.045], [7.311, 4.362, 3.045], [2.884, 1.598, 4.027], [7.161, 8.462, 10.265], [4.3, 11.029, 2.554], [1.002, 7.079, 1.387], [0.377, 2.059, 7.891], [7.29, 0.352, 6.92], [8.406, 2.293, 8.488], [10.554, 8.81, 5.602], [0.263, 4.513, 9.414], [9.896, 2.734, 6.34], [6.304, 9.285, 5.93], [0.393, 7.824, 9.176], [7.661, 11.036, 10.637], [1.384, 9.507, 7.849], [10.397, 10.959, 7.714], [0.425, 6.186, 7.277], [7.218, 5.341, 9.906], [9.405, 4.78, 8.172], [3.545, 10.638, 6.382], [6.33, 2.346, 10.606], [3.983, 4.332, 10.546], [5.557, 5.71, 5.511], [9.937, 6.825, 10.777], [2.494, 7.415, 6.396], [0.208, 4.469, 4.914], [8.968, 9.191, 0.772], [4.611, 4.371, 2.978], [8.313, 1.813, 1.102], [10.92, 9.163, 2.7], [4.043, 9.068, 0.833], [5.534, 0.252, 4.807], [8.401, 9.0, 4.015], [6.131, 4.537, 0.826], [0.894, 0.278, 9.875], [3.632, 6.625, 1.718], [10.145, 2.522, 10.421], [9.602, 7.005, 2.324], [3.502, 8.432, 9.11], [2.754, 4.405, 6.108], [5.062, 1.366, 7.403], [4.842, 2.835, 5.113], [9.691, 4.412, 1.355], [5.799, 7.138, 7.964], [5.952, 3.743, 8.234], [5.07, 7.013, 10.814]], "Si": [[5.998, 3.887, 2.291], [4.732, 7.573, 1.022], [8.309, 9.547, 10.587], [3.861, 10.673, 1.025], [1.279, 1.0, 0.047]], "Ta": [[9.839, 7.738, 4.151], [4.62, 1.394, 3.66], [6.902, 2.218, 7.348], [4.284, 4.645, 4.85], [5.833, 4.092, 10.154], [2.107, 7.528, 8.243], [5.419, 8.227, 9.315], [10.347, 6.347, 8.913], [10.224, 3.068, 8.632], [10.608, 1.003, 6.328], [0.106, 9.96, 9.201], [6.694, 0.847, 0.575], [10.724, 8.155, 1.044], [2.225, 4.045, 9.829], [5.378, 10.76, 6.805], [2.212, 7.131, 2.859], [1.304, 5.676, 5.644], [9.973, 2.631, 1.116]]}}, "run_times": ["melt and quench on the learned potential PET-MAD-S 1.6 (with VASP's single points, to correct its pressure), 6 runs (98 to 102 atoms): 7,527 to 11,047 s each on 4 vCPUs (AMD EPYC).", "r²SCAN+rVV10 relaxation in VASP, 6 runs (98 to 102 atoms): 656 to 4,308 s each on 16 vCPUs (AMD EPYC, Intel Xeon).", "r²SCAN response to a field in VASP, 4 runs (98 to 102 atoms): 2,960 to 3,871 s each on 16 vCPUs (AMD EPYC, Intel Xeon).", "r²SCAN+rVV10 force constants in VASP, 4 runs (98 to 102 atoms): 723 to 1,623 s each on 16 vCPUs (AMD EPYC, Intel Xeon).", "r²SCAN+rVV10 elastic constants in VASP, 6 runs (98 to 102 atoms): 1,771 to 2,412 s each on 16 vCPUs (AMD EPYC, Intel Xeon).", "HSE06 levels in VASP, 4 runs (98 to 102 atoms): 397 to 504 s each on 16 vCPUs (AMD EPYC, Intel Xeon).", "r²SCAN optical spectrum in VASP, 4 runs (98 to 102 atoms): 1,257 to 1,743 s each on 16 vCPUs (AMD EPYC, Intel Xeon)."]}